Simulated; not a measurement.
{"formula": "Ag10Si3S11", "space_group": "P-1", "property": "point defect", "of": {"defect": "Si vacancy", "site_is_one_of": [["Si", "2i", 0.1938, 0.1793, 0.0639], ["Si", "2i", 0.3024, 0.5137, 0.3021], ["Si", "2i", 0.4845, 0.2094, 0.4604]]}, "method": {"name": "HSE06 supercell at one k-point, with the atoms held where r²SCAN left them after a search in PBEsol, and corrected for its size", "program": "VASP 6.6.1, with our DFT code for the band gap and the permittivities, and pydefect 0.10.1 for the correction"}, "notes": ["Charges from +2 to −4 were calculated, in a supercell of 96 atoms whose images lie 12.8 Å apart. There, at one mean-value k-point, away from Γ, VASP relaxed 61 defect structures with PBEsol, and then, with r²SCAN, the best at each charge that the defect held. A relaxation stops, often at its first step in the second functional, once it is predicted to gain under 4 meV more in the first or 8 meV in the second, and that gain is counted. One that runs out of steps may have up to 50 meV left. The size correction (after Kumagai and Oba) uses a static permittivity of 11.3 to 14.7 by axis.", "The remaining notes are on the crystal's structure and ground state.", "r²SCAN puts Cu's and Ag's filled d levels too high, so such a compound's gap is typically 0.6 to 1.1 eV too narrow, and can close."], "caution": "Some of these results are doubtful; see the notes after them.", "structure": {"cell": {"a": 6.433, "b": 12.389, "c": 13.569, "alpha": 68.7, "beta": 80.06, "gamma": 79.15}, "sites": [["Ag", "2i", 0.0087, 0.2668, 0.3129], ["Ag", "2i", 0.0588, 0.687, 0.4706], ["Ag", "2i", 0.1143, 0.9625, 0.6534], ["Ag", "2i", 0.2051, 0.5852, 0.0357], ["Ag", "2i", 0.2349, 0.4007, 0.8316], ["Ag", "2i", 0.2864, 0.8375, 0.1225], ["Ag", "2i", 0.2851, 0.3615, 0.6297], ["Ag", "2i", 0.3278, 0.0234, 0.9009], ["Ag", "2i", 0.3916, 0.9674, 0.2989], ["Ag", "2i", 0.3367, 0.7308, 0.8108], ["Si", "2i", 0.1938, 0.1793, 0.0639], ["Si", "2i", 0.3024, 0.5137, 0.3021], ["Si", "2i", 0.4845, 0.2094, 0.4604], ["S", "2i", 0.0168, 0.5258, 0.6647], ["S", "2i", 0.0312, 0.3285, 0.1049], ["S", "2i", 0.1053, 0.0175, 0.1782], ["S", "2i", 0.1111, 0.2021, 0.911], ["S", "2i", 0.1945, 0.8639, 0.5141], ["S", "2i", 0.285, 0.1564, 0.609], ["S", "2i", 0.3232, 0.6796, 0.3084], ["S", "2i", 0.3954, 0.1718, 0.3365], ["S", "2i", 0.4704, 0.4962, 0.1577], ["S", "2i", 0.4705, 0.8186, 0.9456], ["S", "2i", 0.4819, 0.3963, 0.4295]], "relaxed_in": "r²SCAN", "starting_structure": "a calculated one from the Materials Project"}, "values": {"host_band_gap_eV": 2.01, "stable_charges": [2, 0, -2, -3, -4], "transition_levels": [{"charges": "+2/0", "above_valence_band_eV": 0.51, "below_conduction_band_eV": 1.5}, {"charges": "0/-2", "above_valence_band_eV": 0.94, "below_conduction_band_eV": 1.07}, {"charges": "-2/-3", "above_valence_band_eV": 1.24, "below_conduction_band_eV": 0.77}, {"charges": "-3/-4", "above_valence_band_eV": 1.46, "below_conduction_band_eV": 0.55}]}, "ground_state": {"method": "r²SCAN", "program": "our DFT code", "energy_above_hull_meV_per_atom": 0, "magnetic_order": "none"}, "notes_on_the_results": {"notes": ["VASP then ran HSE06 on eight of the defect's structures and on the perfect cell, with the atoms held. Those are the states that were stable in r²SCAN or might become so, and the hybrid hasn't tested any other charge. The valence-band top is the perfect cell's highest level, moved by r²SCAN's step from its k-point to the true top, and the gap of 2.0 eV is HSE06's by our DFT code.", "A hybrid can put a charge's structures and spins in another order than r²SCAN does, and tends to favour bonds between anions. So any other one that r²SCAN had relaxed was to be repeated too, if by r²SCAN's differences of energy it would come within 0.2 eV of being stable in HSE06, or within 0.8 eV where it has more such bonds than r²SCAN's choice. That added one run, at a charge of −2. For the charge of −2, a state with one more such bond lies 0.48 eV below the first one that HSE06 ran, and takes its place. r²SCAN had put it 0.18 eV above its own choice.", "As the Fermi level rises through the gap, the defect's charge goes from +2 to 0, then −2, then −3, then −4. (+2/0) lies 0.51 eV above the valence-band top and 1.50 eV below the conduction-band bottom. It takes more than one electron at once (negative U), and there the charge +1 lies 0.23 eV higher. (0/−2) lies 0.94 eV above the valence-band top and 1.07 eV below the conduction-band bottom. It takes more than one electron at once (negative U), and there the charge −1 lies 0.35 eV higher. (−2/−3) lies 1.24 eV above the valence-band top and 0.77 eV below the conduction-band bottom. (−3/−4) lies 1.46 eV above the valence-band top and 0.55 eV below the conduction-band bottom.", "At a charge of −4, one Ag atom nearby moves 2.9 Å, into the empty site, and then has 4 S at 2.47 to 2.70 Å and 1 Ag at 2.89 Å. At a charge of −3, with one unpaired electron and 69% of the atoms' spin on three S and one Ag, one Ag atom nearby moves 2.8 Å, into the empty site, and then has 4 S at 2.41 to 2.72 Å and 1 Ag at 2.91 Å. At a charge of −2, one Ag atom nearby moves 1.2 Å towards the site, and then has 3 S at 2.47 to 2.72 Å and 2 Ag at 2.85 to 2.99 Å, while 8 other Ag atoms move 0.7 to 1.2 Å, and two S have formed a bond of 2.11 Å. At a charge of 0, one Ag atom nearby moves 1.6 Å, and then has 3 S at 2.44 to 2.63 Å and 2 Ag at 2.86 to 2.91 Å, while 4 other Ag atoms move 0.8 to 1.4 Å, and 3 atoms have between them formed 2 S–S bonds of 2.06 to 2.14 Å. At a charge of +2, one S atom nearby moves 1.9 Å, into the empty site, and then has 3 S at 2.08 to 2.11 Å.", "At a charge of +2, 0, −1 and −2 at least one starting structure didn't settle, or rearranged the whole cell, and is left out. It didn't settle on every site, so a lower one may have been missed. At a charge of −2 or above, the vacancy's holes can bond the anions around it in many ways. So further starting structures brought those anions together, or moved one towards the empty site. The most promising new structures, if any, were also relaxed in r²SCAN, and count where it finds them clearly lower. A still lower one isn't ruled out.", "At a charge of −4 and −3 it has in effect become Ag on Si's site beside a vacancy of Ag. At a charge of +2 it has in effect become S on Si's site beside a vacancy of S. No barrier to that change was calculated, so a plain vacancy may persist, with other levels. Only the nearest neighbours are listed, so longer bonds may be left out.", "The charge −3 is stable by only 0.11 eV, which is within this method's error, so it may not be stable at all.", "The remaining notes are on the crystal's structure and ground state.", "The crystal's relaxation moved far from the starting structure."], "on_the_method": {"known_error": "This sort of defect wasn't checked systematically, but donors' levels deeper than 0.1 eV were 0.3 eV from measured ones on average, and anion vacancies' 0.5 eV."}}, "run_times": {"this_property": ["Our DFT code, r²SCAN single point (48 atoms, 12 k-points): 7 s on 16 vCPUs (AMD EPYC).", "Our DFT code, HSE06 single point with band energies (48 atoms, 6 k-points, bands at 1 k-point): 4.8 min on 32 vCPUs (Intel Xeon).", "Our DFT code, r²SCAN single point with band energies (48 atoms, 30 k-points, bands at 4 k-points): 61 s on 16 vCPUs (Intel Xeon).", "Our DFT code, r²SCAN DFPT Γ-point phonons, permittivity and Born charges with their ground state (48 atoms, 24 k-points, further k-points of its own for the field's response): 38 min on 16 vCPUs (Intel Xeon).", "Our DFT code, r²SCAN DFPT Γ-point phonons with their ground state (48 atoms, 72 k-points): 70 min on 16 vCPUs (Intel Xeon).", "pydefect, finite-size charge corrections, 69 runs: 2 to 5 s each on 4 vCPUs, summing to 3.0 min.", "Its runs, timed or not, include those on the perfect crystal, and the semilocal search for the defect's structures."]}}